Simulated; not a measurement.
{"formula": "VF4", "space_group": "Pmna", "property": "magnetic ordering temperature, exchange couplings and magnons", "method": {"name": "r²SCAN+U+rVV10 (U = 1 eV on V) fit to collinear orders' energies, with a classical Monte Carlo", "program": "The DFT code and UppASD 6.0.2", "known_error": "On oxides and fluorides with a U it was mostly too low, and came within a quarter of the measured ordering temperature for 7 of 9 in our first test but only 1 of 11 in a second, where it gave 0.1 to 2 times the measured one, and it was far too high for a ferromagnetic iodide."}, "notes": ["These values belong to the calculated collinear order, which may well not be the real one, and another order would have others.", "The couplings are from the energies of collinear orders, with the relaxed crystal held. 18 runs were made, in cells of up to 20 atoms. The k-meshes have 36 to 72 points.", "The Curie–Weiss temperature is much rougher than an ordering temperature, and can have the wrong sign where couplings compete.", "A coupling's neighbours are the number of such pairs that an atom of its first site has, on average.", "With the same couplings, quantum spins S would have mean-field and Curie–Weiss temperatures (S + 1)/S times as large as these classical ones.", "With a U the couplings and magnons may still be too strong. Classical spins order too low, which can hide that in the temperature.", "The remaining notes are on the crystal's structure and ground state.", "In our tests on five chlorides and bromides, the gap in r²SCAN with a U was up to 1.5 eV too narrow. We have tested no fluoride, whose gap may be several eV too narrow.", "r²SCAN+U+rVV10 can choose the wrong magnetic order, or give one to a crystal that really has none.", "A U can give moments to a compound with one d electron that really has none, as it does the metal SrVO₃, and VO₂, whose ions really pair."], "caution": "Some of these results are doubtful; see the notes after them.", "structure": {"cell": {"a": 5.511, "b": 4.808, "c": 4.572}, "sites": [["V", "2a", 0, 0, 0], ["F", "4g", 0.25, 0.1498, 0.25], ["F", "4h", 0, 0.3004, 0.7922]], "relaxed_in": "r²SCAN+U+rVV10 (U = 1 eV on V)", "starting_structure": "a calculated one from the Materials Project"}, "values": {"neel_temperature_K": 14, "mean_field_temperature_K": 34, "curie_weiss_temperature_K": -33, "model_keeps_the_order": true, "magnon_bandwidth_meV": 18, "fastest_magnon_speed_km_per_s": 7.1, "mean_spins_with_what_they_induce_μB": {"V": 1.0}, "chief_couplings": [{"pair": "V–V", "distance_Å": 3.58, "neighbours": 4, "spins": "opposed", "J_meV": -2.14}, {"pair": "V–V", "distance_Å": 4.57, "neighbours": 2, "spins": "parallel", "J_meV": 0.07}, {"pair": "V–V", "distance_Å": 5.51, "neighbours": 2, "spins": "parallel", "J_meV": -0.05}, {"pair": "V–V", "distance_Å": 7.16, "neighbours": 4, "spins": "parallel", "J_meV": 0.02}]}, "ground_state": {"method": "r²SCAN+U+rVV10", "program": "dft", "energy_above_hull_meV_per_atom": 11, "magnetic_order": "antiferromagnetic"}, "notes_on_the_results": {"notes": ["They are fitted to E = −Σ J e·e over pairs of unit vectors, so a positive J favours parallel spins. There are 7 couplings, out to 7.2 Å, which take in those of longer bonds. Of the couplings, 3 are too small to tell from none, and taken as none. The fit has no separate term for one bond within that reach, at 6.63 Å, so its coupling is either missing or taken in by others. The fit misses the energies by 0.00 meV per spin, where those energies span 8.6 meV per spin.", "All of one atom's couplings add up to: V +8.68 meV. In such a sum each counts as positive where it favours this order. In the model, parallel spins lie 8.6 meV per spin above this order, with the structure held.", "In the model this order is stable against every small turn, so no spiral, canting or other order lies lower.", "In one direction its order has next to no stiffness, since its layers or chains are hardly coupled or since couplings cancel, and a lone layer or chain of such spins never quite orders. So the Monte Carlo's figure is only an estimate: the temperature at which the order spreads across the finite sample that was simulated, or across one of its layers. Whether and where the real crystal orders would depend on its anisotropy and on quantum fluctuations, which are left out.", "The magnons are from linear spin-wave theory without anisotropy. The long waves' speed in the slowest direction couldn't be settled.", "The remaining notes are on the crystal's structure and ground state.", "The crystal lies 11 meV per atom above another structure of this formula, a measured one (COD 1539645) in space group P2_1/c."]}, "run_times": {"this_property": ["r²SCAN+U+rVV10 single point, 15 runs (spin-polarised): from 12 s (10 atoms, 72 k-points) to 25 s (20 atoms, 48 k-points) on 4 vCPUs (AMD EPYC), summing to 4.8 min.", "r²SCAN+U+rVV10 single point, 3 runs (20 atoms, spin-polarised): from 6 s (36 k-points) to 12 s (40 k-points) on 16 vCPUs (AMD EPYC), summing to 27 s.", "UppASD, classical Heisenberg Monte Carlo temperature scan with the model's ground state and spin waves (2 spins and 12 couplings per cell, supercells of some thousands of spins): 35 s on 16 vCPUs (Intel Xeon).", "Together these used 36 vCPU-minutes."]}}